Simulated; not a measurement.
{"formula": "La2TiIr4Ga3", "space_group": "P-4m2", "property": "optical response and colour of a metal", "method": {"name": "r²SCAN", "program": "dft", "known_error": "In our tests on 21 metals, its reflectance near 633 nm missed the measured one by 4 percentage points in the median, but by 19 to 28 in copper, TiN and AuAl₂, and in an earlier test by 38 in VN."}, "notes": ["The spectrum is that of independent particles, without local fields or spin–orbit coupling. The free electrons' damping isn't calculated, but taken as 0.1 eV. The transitions between bands are smeared by 0.1 eV, and their lifetimes, which would smooth peaks and dips, are left out.", "A reflectance is a flat surface's at normal incidence, and the colour is that of its mirror reflection in daylight. They and ε are means over polarisations. The film is free-standing and has that mean ε, and the sunlight is AM1.5G. The sphere is far smaller than the wavelength, and a value for a range is a mean over photon energy. The dip is the lowest clear local minimum from 390 to 750 nm, and its place is only rough.", "r²SCAN misplaces the f levels of La, so the transitions from or to them are unreliable.", "The lowest plasmon is taken as the first energy at which ε₁ rises through zero with an ε₂ under 2, or under 5 if that zero is sharp. The strongest peak of energy loss can lie far higher. Over 8 eV ε₁ often grazes zero, so the plasmon can be many eV wide, and another zero could have counted. Its energy hasn't been tested against measurement."], "values": {"unscreened_plasma_energy_of_free_electrons_eV": 2.67, "least_unscreened_plasma_energy_over_polarisations_eV": 1.97, "polarisation_of_plasmon_and_onset": "across c", "lowest_plasmon_eV": 13.99, "interband_onset_eV": null, "reflectance_percent": {"450 nm": 51, "550 nm": 49, "633 nm": 48, "650 nm": 49}, "permittivity_at_633_nm": {"ε1": 4.9, "ε2": 18}, "dip_in_reflectance": {"wavelength_nm": 620, "reflectance_percent": 48}, "interband_ε2": {"0.5 eV": 54, "0.75 eV": 43, "1 eV": 22, "1.25 eV": 31, "1.5 eV": 26, "2 eV": 18, "3 eV": 17, "5 eV": 9.1}, "colour_CIELAB": {"L*": 76, "a*": -1, "b*": -2, "C*": 2}, "sunlight_absorbed_by_an_opaque_piece_percent": 46, "daylight_through_a_10_nm_film_percent": 22, "width_of_hyperbolic_range_eV": 0.0, "absorption_of_a_small_sphere_in_water_um2_per_um3": {"400 to 700 nm": 12, "700 to 1350 nm": 4.8}, "mean_interband_ε2_from_800_to_2500_nm": 34}, "structure": {"cell": {"a": 4.237, "c": 10.632}, "sites": [["La", "2g", 0, 0.5, 0.2654], ["Ti", "1a", 0, 0, 0], ["Ir", "1c", 0.5, 0.5, 0.5], ["Ir", "1d", 0, 0, 0.5], ["Ir", "2g", 0, 0.5, 0.8638], ["Ga", "1b", 0.5, 0.5, 0], ["Ga", "2g", 0, 0.5, 0.6224]], "relaxed_in": "r²SCAN", "starting_structure": "a calculated one from the Alexandria database"}, "ground_state": {"method": "r²SCAN", "program": "dft", "energy_above_hull_meV_per_atom": 21, "magnetic_order": "none"}, "notes_on_the_results": {"notes": ["The free electrons' plasma energy is 2.67 eV (3.0 across c and 2.0 along c). The plasmon is given for light polarised across c, where the crystal conducts best. That polarisation's ε₁ first rises through zero at 0.74 eV, but with an ε₂ of 36 that is too damped to count as a plasmon. The lowest zero that is sharp, or has little loss, is the plasmon at 13.99 eV.", "For light polarised across c, the ε₂ of the transitions between bands is already over 1 at 0.3 eV, the lowest energy that is looked at, so no onset is given. A clear window, in which it stays under 1 just above the plasmon, is looked for only where the plasmon lies under 5 eV.", "At 633 nm, by axis, ε is 3.9 + 21i across c and 6.9 + 13i along c. Depending on the polarisation, it reflects 52% across c and 41% along c, a contrast of 11 points.", "The absorption of a small sphere of it in water has no strong, clear peak between 0.5 and 5 eV, but rises to 57 μm² per μm³ by 5 eV. The sphere's plasmon needs ε₁ near −3.5 and a small ε₂.", "From 4.09 eV to 4.63 eV, ε₁ is negative for one polarisation and positive for another, and that is the widest of several such stretches. But to count as hyperbolic it has to be larger in size than ε₂ in both, and no such range is 0.05 eV wide. Within that stretch it comes nearest at 4.44 eV, where ε is −2.7 + 9.9i across c and 1.4 + 10i along c."]}, "run_times": {"this_property": ["r²SCAN single point with independent-particle optics (10 atoms, 300 k-points, 75-point k-mesh for the optics, 179 bands, k·p interpolation between the k-points): 2.1 min on 4 vCPUs (AMD EPYC)."]}}